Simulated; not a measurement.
{"formula": "Ge2Ta2O7", "space_group": "Cmc2_1", "property": "spontaneous polarisation and its reversal", "method": {"name": "r²SCAN, by the Berry phase along a path from a relaxed non-polar structure, at 0 K", "program": "The DFT code, with our own scripts for that structure, the path, the branch and the barrier", "known_error": "In our tests on 22 ferroelectric phases, the polarisation at 0 K was typically 28% from the one measured at finite temperature and usually too high, by half or more in all five with barriers under 5 meV per atom. At worst it was 6.6 times the measured one in SrBi₂Ta₂O₉ and 3.5 times in Sn₂P₂S₆, or 1.9 and 2.3 times other published values, which we took up only after seeing those misses. No measurement tests the barrier or the field."}, "notes": ["The polarisation is the change from the reference, a non-polar structure halfway to the reversed crystal, on the one branch that the Berry phase follows over 7 points of a path from there to the crystal, which are interpolated and not relaxed. It is the charge that this route carries, and one that moves other atoms, or turns whole molecules, can give another size or the opposite sign.", "The reference was relaxed with its symmetry held, and is given with its own axes, origin and order of sites.", "The shifts of the crystal's sites run from the reference to the crystal, and are measured from the mean of the O atoms.", "The reference is the top of the path. Another route could be easier.", "The ideal field comes from the path's steepest slope of the energy against the polarisation, with the whole crystal turning over at once. Real crystals switch at far lower fields, by moving the walls between domains, if they don't break down first.", "Of two far references that were found, DFT was given only the one that a learned potential, PET-OMat, chose after relaxing each itself. No value here is the potential's.", "References were sought only in the crystal's primitive cell. An antipolar order that needs a larger cell wasn't tried, and could lie far lower, even below the crystal.", "The values leave out spin–orbit coupling.", "The remaining notes are on the crystal's structure and ground state.", "The gap in r²SCAN is typically 20 to 30% too narrow, by our tests."], "caution": "Some of these results are doubtful; see the notes after them.", "structure": {"cell": {"a": 3.907, "b": 26.117, "c": 5.691}, "sites": [["Ge", "4a", 0, 0.0672, 0], ["Ge", "4a", 0, 0.2116, 0.3516], ["Ta", "4a", 0, 0.3374, 0.4053], ["Ta", "4a", 0, 0.4449, 0.9353], ["O", "4a", 0, 0.0577, 0.3508], ["O", "4a", 0, 0.1495, 0.9347], ["O", "4a", 0, 0.2768, 0.2201], ["O", "4a", 0, 0.2981, 0.6849], ["O", "4a", 0, 0.3863, 0.1219], ["O", "4a", 0, 0.4059, 0.603], ["O", "4a", 0, 0.494, 0.1676]], "relaxed_in": "r²SCAN", "starting_structure": "a calculated one from the Alexandria database"}, "values": {"spontaneous_polarisation_μC_per_cm2": 25.9, "switching_barrier_upper_bound_meV_per_atom": 61.6, "polar_well_depth_upper_bound_meV_per_atom": 61.6, "ideal_switching_field_upper_bound_MV_per_cm": 53.0, "its_components_along_the_axes_μC_per_cm2": {"c": 25.9}, "quanta_between_branches_μC_per_cm2": {"c": 31.4}, "shifts_along_the_polarisation_Å": {"Ge1": 0.54, "Ge2": -0.3, "Ta1": 0.0, "Ta2": 0.17, "O1": -0.31, "O2": 0.17, "O3": 0.24, "O4": 0.3, "O5": -0.28, "O6": -0.2, "O7": 0.07}, "reference_band_gap_eV": 2.53, "reference_energy_above_the_crystal_meV_per_atom": 61.6, "reference_structure": {"space_group": "Cmcm", "cell": {"a": 3.961, "b": 26.627, "c": 5.586}, "sites": [["Ge", "4c", 0, 0.273, 0.25], ["Ge", "4c", 0, 0.5749, 0.25], ["Ta", "4c", 0, 0.1611, 0.25], ["Ta", "4c", 0, 0.9489, 0.25], ["O", "4a", 0, 0, 0], ["O", "4c", 0, 0.4442, 0.25], ["O", "4c", 0, 0.6489, 0.25], ["O", "8f", 0, 0.103, 0.0158], ["O", "8f", 0, 0.2152, 0.0233]]}}, "ground_state": {"method": "r²SCAN", "program": "dft", "energy_above_hull_meV_per_atom": 160, "magnetic_order": "none"}, "notes_on_the_results": {"notes": ["The path has a gap at every point that was calculated.", "The search went on to far references, which take a large shear, or a shift of over 1.2 Å for some atom or 0.56 Å as a root mean square, but any that DFT was given couldn't be relaxed, or changed too far as it relaxed."]}, "run_times": {"this_property": ["r²SCAN relaxation, 4 runs (22 atoms): from 8 s (30 k-points, 2 steps) to 41 s (32 k-points, 27 steps) on 16 vCPUs (AMD EPYC), summing to 75 s.", "r²SCAN single point with band energies, 2 runs (22 atoms, 40 k-points): 10 s (bands at 38 k-points) and 12 s (bands at 63 k-points) on 16 vCPUs (AMD EPYC).", "r²SCAN single point with band energies (22 atoms, 40 k-points, bands at 13 k-points): 18 s on 4 vCPUs (AMD EPYC).", "r²SCAN single point with Berry-phase polarisation, 7 runs (22 atoms, 245 k-points): 12 to 18 s each on 16 vCPUs (AMD EPYC), summing to 1.8 min.", "The learned potential PET-OMat, screening of polarisation-switching paths (22 atoms, 2 paths): 19 s on 4 vCPUs (AMD EPYC).", "r²SCAN single point (22 atoms, 120 k-points): 17 s on 16 vCPUs (AMD EPYC).", "Together these used 62 vCPU-minutes."]}}